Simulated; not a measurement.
{"formula": "BaLaCuRuO6", "space_group": "P1", "property": "band gap", "method": {"name": "HSE06, without phonons or spin–orbit coupling", "program": "dft", "known_error": "In our tests on 44 magnetic insulators of 3d metals, HSE06 missed the measured gap, mostly an edge of absorption, by 0.7 eV on average, and was usually too wide."}, "notes": ["Whether the gap is direct is judged in the zone of the magnetic cell, which is twice as large as the crystal's primitive cell and folds its bands.", "The remaining notes are on the crystal's structure and ground state.", "r²SCAN binds monovalent Cu in oxides too weakly against divalent Cu and the metal, by about 0.1 eV for each Cu atom in our test against measurement. So it makes Cu₂O unstable against CuO and Cu, though the real one is stable.", "r²SCAN can choose the wrong magnetic order, or give one to a crystal that really has none."], "caution": "The crystal's structure or ground state is in some doubt; see the notes after the results.", "values": {"band_gap_eV": 2.49, "gap_type": "indirect", "least_direct_gap_eV": 2.56}, "structure": {"cell": {"a": 5.45, "b": 5.466, "c": 5.731, "alpha": 61.87, "beta": 61.66, "gamma": 89.95}, "sites": [["Ba", "1a", 0, 0, 0], ["La", "1a", 0.4967, 0.4967, 0.0025], ["Cu", "1a", 0.2469, 0.7549, 0.5], ["Ru", "1a", 0.7514, 0.2565, 0.5], ["O", "1a", 0.072, 0.4732, 0.4594], ["O", "1a", 0.4698, 0.0638, 0.4735], ["O", "1a", 0.5198, 0.0572, 0.9582], ["O", "1a", 0.5418, 0.5431, 0.507], ["O", "1a", 0.9181, 0.9238, 0.563], ["O", "1a", 0.9952, 0.4693, 0.043]], "relaxed_in": "r²SCAN", "starting_structure": "a calculated one from the Alexandria database"}, "ground_state": {"method": "r²SCAN", "program": "dft", "energy_above_hull_meV_per_atom": 34, "band_gap_eV": 0.77, "magnetic_order": "antiferromagnetic", "kind_of_order_is_decided_in_this_method": false}, "notes_on_the_results": {"notes": ["The remaining notes are on the crystal's structure and ground state.", "The crystal's relaxation began in space group I-4 with 10 atoms in the primitive cell, and didn't keep that symmetry.", "The magnetic order is undecided, since the states that were compared may fill their orbitals differently.", "The ground state leaves out spin–orbit coupling, which is strong on Ru, and can change or remove the moments, and with them the order and any gap."]}, "run_times": {"this_property": ["HSE06 single point with band energies (20 atoms, 32 k-points, bands at 9 k-points, spin-polarised): 79 s on 16 vCPUs (AMD EPYC)."]}}